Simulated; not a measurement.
{"formula": "K2NdPmS4", "space_group": "P2/m", "property": "refractive index and optical absorption", "method": {"name": "r²SCAN+rVV10 by independent particles, moved to HSE06's gap, without excitons, local fields, phonons or spin–orbit coupling", "program": "our DFT code", "known_error": "We have no test with 4f electrons held in the core, and in our tests on 54 other crystals with direct gaps over 1.2 eV, it missed the refractive index measured below the gap by 3% on average."}, "notes": ["The 4f electrons of Nd and Pm are held in the core, so every transition from or to them is missing, and the real crystal can absorb light below these onsets.", "The onsets share the error of HSE06's gap. In our tests on six semiconductors with 4f electrons in the core, HSE06's gap was narrower than the measured one, mostly an edge of absorption, by 0.35 eV on average and by up to 0.6.", "The remaining notes are on the crystal's structure and ground state.", "Nd and Pm are calculated as trivalent, with their 4f electrons held in the core, so those moments and levels are left out. Their PAW files are pslibrary's, regenerated with an added f projector that was set by agreement with VASP.", "The gap in r²SCAN+rVV10 is usually too narrow, but the 4f levels that are left out, above all Pr's and Tb's, can really lie inside a wide gap, and make the real one narrower still."], "structure": {"cell": {"a": 7.196, "b": 4.154, "c": 7.67, "beta": 108.23}, "sites": [["K", "1a", 0, 0, 0], ["K", "1e", 0.5, 0.5, 0], ["Nd", "1f", 0, 0.5, 0.5], ["Pm", "1g", 0.5, 0, 0.5], ["S", "2m", 0.2385, 0, 0.7107], ["S", "2n", 0.2649, 0.5, 0.2901]], "relaxed_in": "r²SCAN+rVV10", "starting_structure": "a calculated one from the Alexandria database"}, "values": {"refractive_index_at_long_wavelengths": 2.17, "electronic_permittivity": 4.73, "refractive_index_at_589_nm": 2.29, "refractive_index_at_589_nm_by_polarisation": {"perpendicular to the ab plane": 2.18, "along b": 2.34, "along a": 2.34}, "birefringence_at_long_wavelengths": 0.118, "birefringence_at_589_nm": 0.15, "abbe_number": 14, "onset_of_direct_absorption_at_1_per_μm_eV": 3.6, "onset_above_band_gap_eV": 0.48, "onset_of_direct_absorption_at_10_per_μm_eV": 3.71, "direct_absorption_at_589_nm_per_μm": 0, "efficiency_of_an_ideal_solar_cell_0.5_μm_thick_by_direct_absorption_percent": 0.8}, "ground_state": {"method": "r²SCAN+rVV10", "program": "our DFT code", "energy_above_hull_meV_per_atom": 0, "magnetic_order_without_4f_moments": "none"}, "notes_on_the_results": {"notes": ["Every transition is moved up by 0.59 eV, which makes the least direct gap 3.13 eV, as in HSE06. That is also its band gap, to within 0.02 eV.", "The transition across r²SCAN+rVV10's least direct gap, at Γ, is forbidden or nearly so: its Kane energy 2|p|²/m is under 0.01 eV. The first transition at that point whose mean Kane energy is 1 eV or more lies 0.52 eV higher.", "Direct absorption that is under 1 per μm, but can still matter in a thick piece, begins at the least direct gap of 3.13 eV.", "The polarisations' onsets lie close together: their spread, from where one reaches 1 per μm to where all do, is 0.05 eV.", "Up to 10 eV, the mean ε₂, smoothed by 0.1 eV, has peaks of 6.7 at 4.4 eV, 8.6 at 7.2 eV and 7.1 at 8.0 eV.", "Sunlight (AM1.5G) offers 1.3 mA/cm² above the band gap of 3.12 eV, of which a film 500 nm thick on a mirror, with no reflection at its front, absorbs 0.3. With only the radiative loss of a perfect absorber with that gap, a film's efficiency would be 0.8%."]}, "run_times": {"this_property": ["Our DFT code, HSE06 single point with band energies (8 atoms, 50 k-points, bands at 5 k-points): 67 s on 16 vCPUs (Intel Xeon).", "Our DFT code, r²SCAN+rVV10 single point with independent-particle optics (8 atoms, 80 k-points, 82 bands, k·p interpolation between the k-points): 30 s on 4 vCPUs (AMD EPYC).", "Our DFT code, r²SCAN+rVV10 single point with independent-particle optics (8 atoms, 80 k-points, 1 k-point for the optics, 28 empty bands): 15 s on 4 vCPUs (AMD EPYC).", "Together these used 21 vCPU-minutes."]}}